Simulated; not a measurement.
{"formula": "Cr2Mn3Ga", "space_group": "P4/mmm", "property": "optical response and colour of a metal", "method": {"name": "r²SCAN", "program": "dft", "known_error": "In our tests on 21 metals, its reflectance near 633 nm missed the measured one by 4 percentage points in the median, but by 19 to 28 in copper, TiN and AuAl₂, and in an earlier test by 38 in VN."}, "notes": ["The spectrum is that of independent particles, without local fields or spin–orbit coupling. The free electrons' damping isn't calculated, but taken as 0.1 eV. The transitions between bands are smeared by 0.1 eV, and their lifetimes, which would smooth peaks and dips, are left out.", "A reflectance is a flat surface's at normal incidence, and the colour is that of its mirror reflection in daylight. They and ε are means over polarisations. The film is free-standing and has that mean ε, and the sunlight is AM1.5G. The sphere is far smaller than the wavelength, and a value for a range is a mean over photon energy. The dip is the lowest clear local minimum from 390 to 750 nm, and its place is only rough.", "These are the figures of the magnetic order that is given, and can change much with that order. The plasma energy and colour can be far off if the moments are false.", "The lowest plasmon is taken as the first energy at which ε₁ rises through zero with an ε₂ under 2, or under 5 if that zero is sharp. The strongest peak of energy loss can lie far higher. Over 8 eV ε₁ often grazes zero, so the plasmon can be many eV wide, and another zero could have counted. Its energy hasn't been tested against measurement.", "The remaining notes are on the crystal's structure and ground state.", "r²SCAN puts the magnetic metals Cr, Fe and Co too low in energy beside many of their compounds, so one that has been made can seem unstable, most of all where that element is among its competing phases.", "r²SCAN can give a metal moments that are too large, or that the real one lacks, and can choose the wrong order.", "r²SCAN's large moments on Cr or Mn made several metals' volumes over 5% too large in our tests."], "values": {"unscreened_plasma_energy_of_free_electrons_eV": 4.12, "least_unscreened_plasma_energy_over_polarisations_eV": 2.62, "polarisation_of_plasmon_and_onset": "across c", "lowest_plasmon_eV": 15.16, "interband_onset_eV": null, "reflectance_percent": {"450 nm": 44, "550 nm": 43, "633 nm": 48, "650 nm": 50}, "permittivity_at_633_nm": {"ε1": 0.62, "ε2": 15}, "dip_in_reflectance": {"wavelength_nm": 510, "reflectance_percent": 42}, "interband_ε2": {"0.5 eV": 56, "0.75 eV": 39, "1 eV": 23, "1.25 eV": 21, "1.5 eV": 20, "2 eV": 14, "3 eV": 16, "5 eV": 10}, "colour_CIELAB": {"L*": 72, "a*": 4, "b*": 0, "C*": 4}, "sunlight_absorbed_by_an_opaque_piece_percent": 46, "daylight_through_a_10_nm_film_percent": 32, "width_of_hyperbolic_range_eV": 0.0, "absorption_of_a_small_sphere_in_water_um2_per_um3": {"400 to 700 nm": 14, "700 to 1350 nm": 6.8}, "mean_interband_ε2_from_800_to_2500_nm": 30}, "structure": {"cell": {"a": 3.097, "c": 8.985}, "sites": [["Cr", "2g", 0, 0, 0.1686], ["Mn", "1c", 0.5, 0.5, 0], ["Mn", "2h", 0.5, 0.5, 0.3296], ["Ga", "1b", 0, 0, 0.5]], "relaxed_in": "r²SCAN", "starting_structure": "a calculated one from the Alexandria database"}, "ground_state": {"method": "r²SCAN", "program": "dft", "energy_above_hull_meV_per_atom": 57, "magnetic_order": "ferrimagnetic"}, "notes_on_the_results": {"notes": ["The free electrons' plasma energy is 4.12 eV (4.7 across c and 2.6 along c). The plasmon is given for light polarised across c, where the crystal conducts best. That polarisation's ε₁ first rises through zero at 1.26 eV, but with an ε₂ of 21 that is too damped to count as a plasmon. The lowest zero that is sharp, or has little loss, is the plasmon at 15.16 eV.", "Up to 8 eV, the mean ε₂ of the transitions between bands has a local peak of 16 at 3.2 eV. For light polarised across c, the ε₂ of the transitions between bands is already over 1 at 0.3 eV, the lowest energy that is looked at, so no onset is given. A clear window, in which it stays under 1 just above the plasmon, is looked for only where the plasmon lies under 5 eV.", "At 633 nm, by axis, ε is −0.76 + 15i across c and 3.4 + 15i along c. Depending on the polarisation, it reflects 50% across c and 45% along c, a contrast of 5 points.", "The absorption of a small sphere of it in water has no strong, clear peak between 0.5 and 5 eV, but rises to 51 μm² per μm³ by 5 eV. The sphere's plasmon needs ε₁ near −3.5 and a small ε₂.", "From 1.76 eV to 2.00 eV, ε₁ is negative for one polarisation and positive for another, and that is the widest of several such stretches. But to count as hyperbolic it has to be larger in size than ε₂ in both, and no such range is 0.05 eV wide. Within that stretch it comes nearest at 1.88 eV, where ε is −1.5 + 17i across c and 3.2 + 15i along c."]}, "run_times": {"this_property": ["r²SCAN single point with independent-particle optics (6 atoms, 1,014 k-points, 53 empty bands, spin-polarised): 34 min on 4 vCPUs (AMD EPYC)."]}}